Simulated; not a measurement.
{"formula": "Y2Sc", "space_group": "I4/mmm", "property": "electric field gradients and quadrupole couplings", "method": {"name": "r²SCAN", "program": "dft", "known_error": "In our tests on 74 crystals, none a known magnet or with a U, 83 quadrupole couplings lay typically 10% from the measured ones, but small ones can be far off, and in four salts with nearly degenerate d orbitals Fe's Mössbauer splittings were mostly 1.6 to 3 times too large."}, "notes": ["The gradients are for atoms at rest. Vzz is the tensor's principal value of largest size. A coupling is the size of eQVzz/h, for the isotope's tabulated quadrupole moment Q (Stone, IAEA, INDC(NDS)-0833, 2021).", "The gradients are those of the magnetic state, whose order, uneven filling of the orbitals or slight distortion can give a site a gradient or an asymmetry that the structure's symmetry forbids. Where it makes a site's atoms differ, the largest is given. An NQR line leaves out the hyperfine field of that order, which would split it.", "The remaining notes are on the crystal's structure and ground state.", "r²SCAN can give a metal moments that are too large, or that the real one lacks, and can choose the wrong order."], "caution": "Some of these results are doubtful; see the notes after them.", "values": {"sites": {"Y": {"Vzz_1e21_V_per_m2": 1.45, "asymmetry": 0.0}, "Sc": {"Vzz_1e21_V_per_m2": 0.42, "asymmetry": 0.0, "Vzz_axis": "along c", "isotope": "45Sc", "quadrupole_coupling_size_MHz": 2.21, "highest_NQR_line_MHz": 0.474}}}, "structure": {"cell": {"a": 3.634, "c": 13.971}, "sites": [["Y", "4e", 0, 0, 0.3365], ["Sc", "2a", 0, 0, 0]], "relaxed_in": "r²SCAN", "starting_structure": "a calculated one from the Alexandria database"}, "ground_state": {"method": "r²SCAN", "program": "dft", "energy_above_hull_meV_per_atom": 74, "magnetic_order": "ferromagnetic"}, "notes_on_the_results": {"notes": ["At Y, a coarser mesh of k-points may change the gradient by up to a quarter, or by 0.04 × 10²¹ V/m² where it is small.", "The remaining notes are on the crystal's structure and ground state.", "Another structure of this formula, one from Alexandria in space group C2/m, lies 41 meV per atom below the crystal."]}, "run_times": {"this_property": ["r²SCAN single point with electric field gradients, 2 runs (3 atoms, spin-polarised): 30 s (4,096 k-points) and 65 s (11,979 k-points) on 16 vCPUs (Intel Xeon)."]}}